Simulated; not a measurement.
{"formula": "Co2PoO3Cl2", "space_group": "P2_1/m", "property": "refractive index and optical absorption", "method": {"name": "r²SCAN+U+rVV10 by independent particles, moved to HSE06's gap, without excitons, local fields, phonons or spin–orbit coupling", "program": "dft", "known_error": "We have no test on magnets, and in our tests on 54 other crystals with direct gaps over 1.2 eV, it missed the refractive index measured below the gap by 3% on average."}, "notes": ["In a magnet one shift for all transitions is crude, and those within an ion's own shell, which colour many such crystals, are missing. Its magnetic order, with its orbitals, has less symmetry than the given structure, and so adds to any difference between polarisations. Domains, or warmth, would average that part out. Local fields would lower the index and the absorption most for light polarised perpendicular to its layers. In our tests on four layered semiconductors, that index less the one within the layers was 0.2 to 0.6 too high, so a large birefringence may be half the real one, and a small one many times too small or of the wrong sign. If p, d or f levels of Po form a band edge, spin–orbit coupling mixes them, which can brighten a weak or forbidden transition, though not one that parity forbids, and can shrink the spread between polarisations.", "Spin–orbit coupling, which is left out, narrows the band gap by an estimated 0.44 eV, and may move the onsets by as much.", "The onsets share the error of HSE06's gap. In our tests on 44 magnetic insulators of 3d metals, HSE06 missed the measured gap, mostly an edge of absorption, by 0.7 eV on average, and was usually too wide.", "The remaining notes are on the crystal's structure and ground state.", "Nearly all the compounds of Po from which the hull is built are copies of like elements' compounds, so a missing competing phase is likelier than usual.", "Without spin–orbit coupling, the gap in r²SCAN+U+rVV10 of a compound of Pb, Bi or Po can be far wider than the real one, as it is in PbTe and Bi₂Te₃.", "With spin–orbit coupling a gap in r²SCAN+U+rVV10 is usually too narrow, so it needn't be nearer the real one than the gap without.", "r²SCAN+U+rVV10 can choose the wrong magnetic order, or give one to a crystal that really has none."], "caution": "The crystal's structure or ground state is in some doubt; see the notes after the results.", "values": {"refractive_index_at_long_wavelengths": 2.06, "electronic_permittivity": 4.24, "refractive_index_at_589_nm": 2.12, "refractive_index_at_589_nm_by_polarisation": {"along c": 2.07, "along b": 2.1, "perpendicular to the bc plane": 2.19}, "birefringence_at_long_wavelengths": 0.111, "birefringence_at_589_nm": 0.126, "abbe_number": 24, "onset_of_direct_absorption_at_1_per_μm_eV": 4.11, "onset_above_band_gap_eV": 0.13, "onset_of_direct_absorption_at_10_per_μm_eV": 4.63, "direct_absorption_at_589_nm_per_μm": 0, "efficiency_of_an_ideal_solar_cell_0.5_μm_thick_by_direct_absorption_percent": 0.0}, "structure": {"cell": {"a": 5.112, "b": 6.791, "c": 8.021, "beta": 105.48}, "sites": [["Co", "2a", 0, 0, 0], ["Co", "2e", 0.2695, 0.25, 0.8055], ["Po", "2e", 0.6012, 0.25, 0.2697], ["O", "2e", 0.2452, 0.25, 0.0727], ["O", "4f", 0.2408, 0.5341, 0.8395], ["Cl", "2e", 0.1676, 0.25, 0.4935], ["Cl", "2e", 0.7427, 0.25, 0.7855]], "relaxed_in": "r²SCAN+U+rVV10 (U = 2.3 eV on Co)", "starting_structure": "a guess, made by putting other elements into another crystal's structure, with its cell estimated from like compounds, by learned potentials and a fit to DFT's volumes"}, "ground_state": {"method": "r²SCAN+U+rVV10", "program": "dft", "energy_above_hull_meV_per_atom": 12, "magnetic_order": "antiferromagnetic"}, "notes_on_the_results": {"notes": ["Every transition is moved up by 1.01 eV, which makes the least direct gap 4.07 eV, as in HSE06. The band gap in HSE06 is 3.99 eV, and without phonons nothing is absorbed between the two.", "The transition across r²SCAN+U+rVV10's least direct gap is weak: its Kane energy 2|p|²/m is 0.04 eV, as a mean over polarisations. Several states lie at each end, and the Kane energy is summed over those at one end. The first transition at that point whose mean Kane energy is 1 eV or more lies 1.55 eV higher.", "Some polarisation reaches 1 per μm at 4.09 eV, and at 4.23 eV all of them do, a spread of 0.14 eV. The first polarisation lies along b and the last at 13° from c, 90° apart.", "Up to 11 eV, the mean ε₂, smoothed by 0.1 eV, has a peak of 5.9 at 6.2 eV.", "The remaining notes are on the crystal's structure and ground state.", "The ground state's band edges weren't searched for again with spin–orbit coupling, so its gap with that may be too wide."]}, "run_times": {"this_property": ["HSE06 single point with band energies (32 atoms, 12 k-points, bands at 8 k-points, spin-polarised): 3.8 min on 32 vCPUs (Intel Xeon).", "r²SCAN+U+rVV10 single point with independent-particle optics, 2 runs (32 atoms, 72 k-points, spin-polarised): 7.6 min (1 k-point for the optics, 94 empty bands) and 2.6 h (148 empty bands, k·p interpolation between the k-points) on 16 vCPUs (Intel Xeon).", "Together these used 45 vCPU-hours."]}}